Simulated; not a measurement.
{"formula": "Cs2AgPtO4", "space_group": "Amm2", "property": "refractive index and optical absorption", "method": {"name": "r²SCAN by independent particles, moved to HSE06's gap, without excitons, local fields, phonons or spin–orbit coupling", "program": "dft", "known_error": "We have no test on magnets, and in our tests on 54 other crystals with direct gaps over 1.2 eV, it missed the refractive index measured below the gap by 3% on average."}, "notes": ["Spin–orbit coupling, which is left out, may change the gap and this spectrum.", "The onsets share the error of HSE06's gap. In our one test on a magnet of a 4d or 5d metal HSE06's gap was about 2 eV wider than the measured one, and in 44 magnetic insulators of 3d metals it missed by 0.7 eV on average.", "The remaining notes are on the crystal's structure and ground state.", "The magnetic orders were compared without spin–orbit coupling, which is strong on Pt, and can change which is lowest.", "r²SCAN can choose the wrong magnetic order, or give one to a crystal that really has none."], "caution": "Some of these results are doubtful; see the notes after them.", "structure": {"cell": {"a": 6.047, "b": 5.171, "c": 12.482}, "sites": [["Cs", "2a", 0, 0, 0], ["Cs", "2b", 0.5, 0, 0.3836], ["Ag", "2a", 0, 0, 0.6943], ["Pt", "2b", 0.5, 0, 0.6892], ["O", "4c", 0.2454, 0, 0.5885], ["O", "4c", 0.2541, 0, 0.7956]], "relaxed_in": "r²SCAN", "starting_structure": "a calculated one from the Open Quantum Materials Database"}, "values": {"refractive_index_at_long_wavelengths": 2.02, "electronic_permittivity": 4.16, "refractive_index_at_589_nm": 3.15, "refractive_index_at_589_nm_by_polarisation": {"along a": 5.13, "along b": 1.71, "along c": 2.59}, "birefringence_at_long_wavelengths": 0.691, "birefringence_at_589_nm": 3.42, "abbe_number": null, "onset_of_direct_absorption_at_1_per_μm_eV": 1.41, "onset_above_band_gap_eV": 0.08, "onset_of_direct_absorption_at_10_per_μm_eV": 2.09, "direct_absorption_at_589_nm_per_μm": 14, "efficiency_of_an_ideal_solar_cell_0.5_μm_thick_by_direct_absorption_percent": 20.1}, "ground_state": {"method": "r²SCAN", "program": "dft", "energy_above_hull_meV_per_atom": 73, "magnetic_order": "antiferromagnetic"}, "notes_on_the_results": {"notes": ["Every transition is moved up by 1.16 eV, which makes the least direct gap 1.41 eV, as in HSE06. The band gap in HSE06 is 1.33 eV, and without phonons nothing is absorbed between the two.", "The transition across r²SCAN's least direct gap is forbidden or nearly so: its Kane energy 2|p|²/m is under 0.01 eV. The first transition at that point whose mean Kane energy is 1 eV or more lies 2.79 eV higher.", "The polarisations' onsets lie close together: their spread, from where one reaches 1 per μm to where all do, is 0.06 eV.", "Up to 8 eV, the mean ε₂, smoothed by 0.1 eV, has 6 peaks, of which the lowest in energy and the most prominent are 0.56 at 1.5 eV, 4.0 at 2.2 eV, 3.8 at 4.2 eV and 5.0 at 6.7 eV.", "Light of 589 nm lies above the direct gap, so the index there is the real part of a complex one, which we haven't tested and which can change fast with the wavelength. The mean index doesn't rise from 656 nm to 486, where it is 2.28 and 1.90, so it has no Abbe number.", "The mean indices, the absorption, its onsets and the efficiency are from n and k averaged over the three principal polarisations, whose permittivities are the eigenvalues of the complex tensor. The electronic permittivity is the mean of those eigenvalues in the static limit, and so needn't be the mean index squared. At 589 nm the three polarisations have indices of 1.71, 2.59 and 5.13, and coefficients 4πk/λ of 1.3, 12 and 30 per μm. Where the polarisations differ much, a real film or powder can be far from their mean, depending on its grains' size and orientation.", "Sunlight (AM1.5G) offers 35.2 mA/cm² above the band gap of 1.33 eV, of which a film 500 nm thick on a mirror, with no reflection at its front, absorbs 21.4 by direct transitions. With only the radiative loss of a perfect absorber with that gap, a film's efficiency would be 20.1%. That is as uncertain as the absorption near the edge.", "The shift exceeds the gap that it corrects, so the strength of the absorption near the edge is uncertain. Where that absorption is strong, the index is uncertain too, even at long wavelengths. In a magnet one shift for all transitions is crude, and those within an ion's own shell, which colour many such crystals, are missing. If p, d or f levels of Pt form a band edge, spin–orbit coupling mixes them, which can brighten a weak or forbidden transition, though not one that parity forbids.", "HSE06 can hold up moments and open a false gap in a compound of a 4d or 5d metal that is really a metal, as many ruthenates and molybdates are.", "The remaining notes are on the crystal's structure and ground state.", "Without a U, the gap in r²SCAN of a compound with moments on an open d shell can be several times too narrow."]}, "run_times": {"this_property": ["HSE06 single point with band energies (16 atoms, 24 k-points, bands at 1 k-point, spin-polarised): 82 s on 16 vCPUs (Intel Xeon).", "r²SCAN single point with independent-particle optics (16 atoms, 320 k-points, 80-point k-mesh for the optics, 161 bands, k·p interpolation between the k-points, spin-polarised): 1.8 min on 16 vCPUs (Intel Xeon).", "r²SCAN single point with independent-particle optics (16 atoms, 320 k-points, 1 k-point for the optics, 31 empty bands, spin-polarised): 84 s on 16 vCPUs (Intel Xeon).", "Together these used 73 vCPU-minutes."]}}